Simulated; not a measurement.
{"subject": "Diffusion of one Mo adatom at a close-packed step, with Si in every second site of its edge, of Mo(110)", "series": ["Mo adatoms at a close-packed step of Mo(110), with a solute in its edge, in which the solute changes"], "substrate": "The cell has Mo₇₈Si₂ and one adatom, in 10.89 × 11.76 Å at 90°, and is 24.7 Å high. It was cut from the bcc crystal (a = 3.143 Å in r²SCAN+rVV10), with close-packed rows along x, and its lowest 40 atoms are held. The slab is the vicinal (5 4 1) face, whose straight steps have no kinks and lie only four or five rows apart. The added element's arrangement is a chosen model, and wasn't compared with others, such as mixed, clustered or misfitted ones. The clean slab was relaxed in each semilocal method, also from one random shake, which found nothing lower by over 0.02 eV. No other reconstruction was tried, whatever the real face does.", "method": {"r²SCAN+rVV10": "Plane-wave PAW in the DFT code, with a cutoff of 450 eV (the middle of a smooth one), 3 × 3 k-points centred on Γ, Gaussian smearing of 0.15 eV extrapolated to zero, and a dipole correction. Spin is collinear, with a free moment. Each site and saddle is converged to 0.03 eV/Å on DFT's own forces, and each saddle's DFT curvature along its path is negative or nearly zero, unless a doubt says otherwise. Forces had an SCF tolerance of 1e-6 eV an atom, which is looser than the default. Each energy had the default, and the program's search for lower electronic states. In a magnetic slab that search keeps the order of the slab's moments.", "PBEsol": "Converged in the same way at its own lattice constant (-0.4%), with a cutoff of 420 eV. Its points began at r²SCAN+rVV10's, and it had no search of its own for other sites or paths.", "RPBE": "Converged in the same way at its own lattice constant (+1.0%), with a cutoff of 420 eV. Its points began at r²SCAN+rVV10's, and it had no search of its own for other sites or paths.", "search": "The learned potential PET-MAD-S v1.6.0 and then PET-OMAD-S v1.0.0, corrected to this case's 64 r²SCAN+rVV10 points, proposed the structures. From 35 unlike places it found 8 sites and traced 14 paths between sites, and 6 exchanges with one surface atom, of which DFT followed the lowest if it came within about 0.6 eV of the hops. Every energy here is DFT's, but which sites a saddle joins, and the stability of each point in other directions, rest on that corrected potential.", "left_out": "The energies have no zero-point or thermal part, and no spin–orbit coupling. The cell is neutral, and the surface has no defects but those named."}, "known_errors": ["Against 5 measured barriers along steps, r²SCAN+rVV10's median error is 35% (0.27 eV), and against 10 measured Ehrlich–Schwoebel barriers it is 0.15 eV (120% of their mean size), with 0.68 eV the worst. PBEsol's are 39% and 136%, and RPBE's 30% and 98%. Always guessing the median measured value would err by 18% and 0.05 eV (44%), so both miss our marks. It was noticed afterwards that one measured descent probably counts from a trap at the step's brink. Counted so, r²SCAN+rVV10's median error falls to 0.10 eV (85%), which still misses. Real steps have kinks, at which descent can be easier. On flat faces, mostly of metals, r²SCAN+rVV10's barriers have a median error of 26% against 87 measurements, which misses our mark of 20%.", "Against 26 measured adsorption energies of metal atoms, nearly all on metals, r²SCAN+rVV10's median error is 26% (0.53 eV; always guessing the measured median gives 15%), and it binds too strongly in 21. That misses our mark of 10%.", "A harder search from other starts, begun on another potential, was made for 7 random cases of this sort (1 slower one had not ended, and may do worse). It changed none of 27 barriers by over 0.03 eV, and 1 more had a value in only one of the searches. Rearranged structures are only met by chance, and it met one over 0.1 eV below the usual search's lowest in none of those cases.", "In 4 random cases at steps, one more layer with a finer k-mesh and more vacuum changed barriers by a mean of 0.02 eV (4% of their mean size) and at most 0.05 eV, and adsorption energies by a mean of 0.01 eV (1% or less of their mean size) and at most 0.01 eV. It changed one case's Ehrlich–Schwoebel barriers by more, from +0.09 to -0.06 eV by a hop, and from -0.07 to -0.16 by exchange. Wider terraces weren't tried. "], "meanings": "An adsorption energy is from the clean slab and the free atom, and is negative where the atom binds. The terrace's hop runs along the step, between the first and second rows behind the edge's own. A barrier for descending counts from the lowest site at the brink, or from the terrace's if the brink has none. An Ehrlich–Schwoebel barrier is the descent's saddle less that of the terrace's hop. In an exchange the adatom takes the place of an atom of the edge, and pushes it out to the step's foot. Exchange on the terrace and along the foot isn't covered, though on some (100) faces it is the terrace's easier move.", "doubts": ["Some of these results are doubtful; see the notes after them."], "energies_eV": {"barrier for hopping on the terrace": {"r²SCAN+rVV10": 0.623, "PBEsol": 0.619, "RPBE": 0.584}, "barrier for hopping along the step's foot": {"r²SCAN+rVV10": 0.74, "PBEsol": 0.699, "RPBE": 0.675}, "barrier for descending by a hop": {"r²SCAN+rVV10": 1.609, "PBEsol": 1.749, "RPBE": 1.551}, "Ehrlich–Schwoebel barrier, by a hop": {"r²SCAN+rVV10": 1.726, "PBEsol": 1.759, "RPBE": 1.59}, "barrier for descending by exchange": {"r²SCAN+rVV10": 0.722, "PBEsol": 0.654, "RPBE": 0.719}, "Ehrlich–Schwoebel barrier, by exchange": {"r²SCAN+rVV10": 0.839, "PBEsol": 0.663, "RPBE": 0.757}, "energy at the step's foot, from the terrace": {"r²SCAN+rVV10": -0.396, "PBEsol": -0.456, "RPBE": -0.293}, "adsorption energy at the step's foot": {"r²SCAN+rVV10": -5.208, "PBEsol": -6.332, "RPBE": -4.959}, "adsorption energy in the rearranged structure": {"r²SCAN+rVV10": -5.42}}, "agreement_between_methods": ["The barrier for hopping along the step's foot spans 0.065 eV among these 3 methods, or 9% of their mean size.", "The adsorption energy at the step's foot spans 1.373 eV among these 3 methods, or 25% of their mean size.", "Of descent by a hop and descent by exchange, descent by exchange is lower in r²SCAN+rVV10, PBEsol and RPBE.", "They agree on the sign of each energy that more than one of them gives."], "rates_per_second": {"about": "At 25, 100, 250 and 400 °C, for crossing one copy of that saddle from the site that its barrier counts from, by transition-state theory with no tunnelling or recrossing. Every method takes r²SCAN+rVV10's prefactors, which treat the adatom alone, on a held slab, as a quantum harmonic oscillator. The prefactors haven't been checked against measurements, and an error of 0.1 eV in a barrier changes a rate 49-fold at 25 °C and 5.6-fold at 400 °C.", "hopping on the terrace": {"prefactor": "2.0e12, 2.0e12, 2.0e12, 2.0e12 (from vibrations of 1.8, 4.0 and 7.2 THz at the site, and 3.8 and 7.1 THz across the saddle)", "r²SCAN+rVV10": "5.8e1, 7.6e3, 2.0e6, 4.3e7", "PBEsol": "6.8e1, 8.6e3, 2.1e6, 4.6e7", "RPBE": "2.7e2, 2.6e4, 4.7e6, 8.3e7", "fastest_over_slowest": "4.6, 3.4, 2.4, 2"}, "hopping along the step's foot": {"prefactor": "2.8e12, 2.8e12, 2.8e12, 2.8e12 (from vibrations of 2.6, 3.0 and 6.7 THz at the site, and 3.0 and 6.5 THz across the saddle)", "r²SCAN+rVV10": "8.6e-1, 2.8e2, 2.0e5, 7.9e6", "PBEsol": "4.2e0, 1.0e3, 5.1e5, 1.6e7", "RPBE": "1.1e1, 2.1e3, 8.7e5, 2.4e7", "fastest_over_slowest": "13, 7.5, 4.2, 3.1"}, "descending by a hop": {"prefactor": "4.4e12, 4.3e12, 4.3e12, 4.3e12 (from vibrations of 2.7, 4.2 and 6.5 THz at the site, and 3.8 and 4.6 THz across the saddle)", "r²SCAN+rVV10": "2.8e-15, 8.0e-10, 1.4e-3, 3.8e0", "PBEsol": "1.2e-17, 1.0e-11, 6.1e-5, 3.4e-1", "RPBE": "2.7e-14, 4.9e-9, 4.9e-3, 1.0e1", "fastest_over_slowest": "2.2e3, 4.7e2, 81, 30"}, "descending by exchange": {"prefactor": "2.0e12, 2.0e12, 2.0e12, 2.0e12 (assumed to be that for hopping on the terrace, so these rates may be tenfold off or more)", "r²SCAN+rVV10": "1.2e0, 3.5e2, 2.2e5, 7.7e6", "PBEsol": "1.7e1, 2.9e3, 9.9e5, 2.5e7", "RPBE": "1.4e0, 3.8e2, 2.3e5, 8.1e6", "fastest_over_slowest": "14, 8.3, 4.5, 3.2"}}, "sites_and_saddles_in_r²SCAN+rVV10": {"terrace site": {"nearest_neighbours_A": "1 Mo at 2.39, 1 Mo at 2.41, 2 Mo at 2.77", "distance_beyond_the_edge's_row_A": -3.72, "height_over_the_edge's_row_A": 1.92, "most_displaced_atom_of_the_slab": "Mo, by 0.13 Å", "adatom's_Bader_charge_e": -0.14, "adatom's_Hirshfeld_moment_muB": 0.0, "cell's_moment_muB": 1.24, "change_in_the_work_function_eV": -0.32, "atoms_around_the_adatom_A": "Mo 0.00 0.00 0.00; Mo 0.91 0.94 -2.00; Mo -0.92 -1.62 -1.53; Mo -1.77 0.94 -1.90; Mo 1.80 -1.52 -1.46; Mo 0.02 -0.72 -3.89; Mo 0.18 -4.02 -1.17"}, "saddle on the terrace": {"energy_over_the_terrace_site_eV": 0.623, "nearest_neighbours_A": "1 Mo at 2.32, 1 Mo at 2.33", "distance_beyond_the_edge's_row_A": -3.74, "height_over_the_edge's_row_A": 1.93, "most_displaced_atom_of_the_slab": "Mo, by 0.15 Å", "adatom's_Bader_charge_e": -0.09, "adatom's_Hirshfeld_moment_muB": 0.0, "cell's_moment_muB": 1.23, "change_in_the_work_function_eV": -0.27, "adatom's_rough_share_of_the_motion_along_the_path": 0.95, "atoms_around_the_adatom_A": "Mo 0.00 0.00 0.00; Mo 0.45 -1.70 -1.52; Mo -0.51 1.00 -2.04; Mo 2.21 0.87 -1.94; Mo -2.25 -1.58 -1.51; Mo 3.15 -1.68 -1.53; Mo -3.21 0.96 -1.98; Mo 1.33 -0.72 -3.88; Mo -1.38 -0.76 -3.87"}, "site at the brink": {"energy_over_the_terrace_site_eV": 0.74, "nearest_neighbours_A": "1 Mo at 2.37, 1 Si at 2.43, 1 Mo at 2.45", "distance_beyond_the_edge's_row_A": -1.28, "height_over_the_edge's_row_A": 1.69, "most_displaced_atom_of_the_slab": "Si, by 0.28 Å", "adatom's_Bader_charge_e": -0.08, "adatom's_Hirshfeld_moment_muB": 0.0, "cell's_moment_muB": 1.2, "change_in_the_work_function_eV": -0.36, "atoms_around_the_adatom_A": "Mo 0.00 0.00 0.00; Mo 1.22 0.99 -1.78; Si -0.73 -1.79 -1.47; Mo -1.55 0.83 -1.70; Mo 2.05 -1.46 -1.34; Mo 0.21 -0.79 -3.69; Mo -3.41 -1.58 -1.42; Mo 0.18 3.43 -2.25"}, "saddle of the descent by a hop": {"energy_over_the_terrace_site_eV": 2.349, "nearest_neighbours_A": "1 Mo at 2.20", "distance_beyond_the_edge's_row_A": 0.78, "height_over_the_edge's_row_A": 1.67, "most_displaced_atom_of_the_slab": "Si, by 0.15 Å", "adatom's_Bader_charge_e": 0.09, "adatom's_Hirshfeld_moment_muB": 2.09, "cell's_moment_muB": 3.17, "change_in_the_work_function_eV": -0.42, "adatom's_rough_share_of_the_motion_along_the_path": 0.95, "atoms_around_the_adatom_A": "Mo 0.00 0.00 0.00; Mo 1.31 0.47 -1.71; Si -1.62 0.46 -1.77; Mo 0.17 2.88 -2.13; Mo 0.18 -1.30 -3.44; Mo -0.65 1.23 -4.03"}, "saddle of the descent by exchange": {"energy_over_the_terrace_site_eV": 1.462, "nearest_neighbours_A": "1 Mo at 2.32, 1 Si at 2.38, 1 Mo at 2.66", "distance_beyond_the_edge's_row_A": -0.79, "height_over_the_edge's_row_A": 1.02, "most_displaced_atom_of_the_slab": "Si, by 1.32 Å, with its neighbours 1 Mo at 2.38, 1 Mo at 2.48, 1 Mo at 2.50, 1 Mo at 2.68 Å", "adatom's_Bader_charge_e": -0.14, "adatom's_Hirshfeld_moment_muB": 0.02, "cell's_moment_muB": 1.25, "change_in_the_work_function_eV": -0.11, "adatom's_rough_share_of_the_motion_along_the_path": 0.51, "atoms_around_the_adatom_A": "Mo 0.00 0.00 0.00; Mo -0.94 1.73 -1.23; Si 0.52 -2.22 -0.67; Mo 1.87 1.46 -1.21; Mo -2.51 -0.90 -0.82; Mo 0.89 -0.22 -2.95; Mo 2.90 -1.01 -0.82; Mo -1.75 -0.19 -3.03; Mo -0.93 -2.80 -2.61; Mo -3.64 1.46 -1.21"}, "site at the step's foot": {"energy_over_the_terrace_site_eV": -0.396, "nearest_neighbours_A": "1 Mo at 2.33, 1 Mo at 2.63, 1 Mo at 2.74, 1 Mo at 2.77", "distance_beyond_the_edge's_row_A": 2.53, "height_over_the_edge's_row_A": -0.17, "most_displaced_atom_of_the_slab": "Mo, by 0.15 Å", "adatom's_Bader_charge_e": -0.04, "adatom's_Hirshfeld_moment_muB": 0.01, "cell's_moment_muB": 1.3, "change_in_the_work_function_eV": -0.09, "atoms_around_the_adatom_A": "Mo 0.00 0.00 0.00; Mo 0.52 0.78 -2.14; Mo -1.30 -1.70 -1.53; Mo -1.21 2.44 -0.28; Mo 1.41 -1.81 -1.55; Si 1.51 2.48 -0.25; Mo -2.29 0.76 -1.92; Mo 3.21 0.76 -1.96; Mo -0.46 -0.93 -3.96; Mo -0.40 3.27 -2.51"}, "saddle along the step's foot": {"energy_over_the_terrace_site_eV": 0.345, "nearest_neighbours_A": "1 Mo at 2.36, 1 Mo at 2.41, 1 Mo at 2.71", "distance_beyond_the_edge's_row_A": 2.62, "height_over_the_edge's_row_A": -0.16, "most_displaced_atom_of_the_slab": "Mo, by 0.16 Å", "adatom's_Bader_charge_e": -0.02, "adatom's_Hirshfeld_moment_muB": -0.01, "cell's_moment_muB": 1.09, "change_in_the_work_function_eV": -0.1, "adatom's_rough_share_of_the_motion_along_the_path": 0.92, "atoms_around_the_adatom_A": "Mo 0.00 0.00 0.00; Mo -0.46 0.92 -2.13; Mo 0.55 -1.71 -1.60; Mo 0.72 2.60 -0.29; Mo 2.32 0.81 -1.97; Mo -2.16 -1.68 -1.61; Si -2.02 2.61 -0.29; Mo -3.10 0.83 -1.99; Mo 3.27 -1.71 -1.61"}, "rearranged structure": {"energy_over_the_terrace_site_eV": -0.607, "nearest_neighbours_A": "1 Mo at 2.54, 1 Si at 2.58, 1 Mo at 2.60, 2 Mo at 2.72, 1 Mo at 2.79, 1 Mo at 3.02", "distance_beyond_the_edge's_row_A": 0.05, "height_over_the_edge's_row_A": 0.05, "most_displaced_atom_of_the_slab": "Si, by 2.60 Å, with its neighbours 1 Mo at 2.50, 1 Mo at 2.55, 1 Mo at 2.58, 1 Mo at 2.73, 1 Mo at 3.00 Å", "adatom's_Bader_charge_e": -0.03, "adatom's_Hirshfeld_moment_muB": -0.02, "cell's_moment_muB": 1.11, "change_in_the_work_function_eV": 0.07, "atoms_around_the_adatom_A": "Mo 0.00 0.00 0.00; Mo 0.86 0.81 -2.25; Si 0.82 -2.43 0.28; Mo -0.93 -1.74 -1.69; Mo -0.90 2.53 -0.42; Mo -2.72 0.06 -0.06; Mo 2.79 -0.02 -0.05; Mo -1.84 0.81 -2.26; Mo 1.80 2.47 -0.43; Mo 1.87 -1.69 -1.86"}}, "clean_surface": {"work_function_eV": {"r²SCAN+rVV10": 4.49, "PBEsol": 4.49, "RPBE": 4.23}, "largest_Hirshfeld_moment_of_an_atom_muB": {"r²SCAN+rVV10": 0.31, "PBEsol": 0.0, "RPBE": 0.0}}, "free_atom": {"moment_muB": {"r²SCAN+rVV10": 6.0, "PBEsol": 6.0, "RPBE": 6.0}}, "notes_on_the_results": {"doubts": ["The search met a structure in which the atom has gone beneath the surface, or displaced or reacted with its atoms, and which is 0.21 eV lower in r²SCAN+rVV10. So any barriers are those of a metastable adatom, and the barrier to that structure, which wasn't calculated, may be lower.", "The clean slab is magnetic in r²SCAN+rVV10 (up to 0.31 μB on an atom), but not in PBEsol and RPBE. That magnetism may be an error of the functional, which its values then carry."]}, "run_times": ["r²SCAN+rVV10 relaxation of a bulk metal in the DFT code (1 atoms): 9 s on 8 vCPUs (AMD EPYC).", "r²SCAN+rVV10 relaxation of a clean slab (80 atoms): 1,272 s on 16 vCPUs (AMD EPYC).", "search for sites and paths on the learned potential PET-MAD-S v1.6.0 (81 atoms): 485 s on 8 vCPUs (AMD EPYC).", "r²SCAN+rVV10 single points that steer the search in the DFT code, 15 runs (81 atoms): 529 to 1,990 s each on 16 vCPUs (AMD EPYC).", "search for sites and paths on the learned potential PET-OMAD-S v1.0.0, corrected to the DFT points so far, 3 runs (81 atoms): 474 to 746 s each on 8 vCPUs (AMD EPYC, Intel Xeon).", "r²SCAN+rVV10 points that settle a minimum, and its search for lower states, in the DFT code, 5 runs (81 atoms): 1,411 to 1,937 s each on 16 vCPUs (AMD EPYC).", "r²SCAN+rVV10 points that settle a saddle, and its search for lower states, in the DFT code, 5 runs (81 atoms): 1,981 to 2,613 s each on 16 vCPUs (AMD EPYC).", "search for sites and paths on the learned potential PET-OMAD-S v1.0.0, corrected to the DFT points so far, 3 runs (81 atoms): 201 to 393 s each on 16 vCPUs (AMD EPYC).", "r²SCAN+rVV10 single point of a clean slab, with the search for lower states, in the DFT code (80 atoms): 1,840 s on 16 vCPUs (AMD EPYC).", "r²SCAN+rVV10 states of a free atom in the DFT code (1 atoms): 25 s on 8 vCPUs (AMD EPYC).", "r²SCAN+rVV10 single points for the adatom's vibrations in the DFT code, 6 runs (81 atoms): 926 to 2,052 s each on 16 vCPUs (AMD EPYC, Intel Xeon).", "PBEsol relaxation of a bulk metal in the DFT code (1 atoms): 7 s on 8 vCPUs (AMD EPYC).", "PBEsol relaxation of a clean slab, 2 runs (80 atoms): 91 to 421 s each on 16 vCPUs (AMD EPYC).", "PBEsol single point of a clean slab, with the search for lower states, in the DFT code (80 atoms): 472 s on 16 vCPUs (AMD EPYC).", "PBEsol states of a free atom in the DFT code (1 atoms): 10 s on 8 vCPUs (AMD EPYC).", "PBEsol points that settle a minimum, and its search for lower states, in the DFT code, 3 runs (81 atoms): 688 to 741 s each on 16 vCPUs (AMD EPYC).", "PBEsol points that settle a saddle, and its search for lower states, in the DFT code, 5 runs (81 atoms): 714 to 1,469 s each on 16 vCPUs (AMD EPYC).", "RPBE relaxation of a bulk metal in the DFT code (1 atoms): 7 s on 8 vCPUs (AMD EPYC).", "RPBE relaxation of a clean slab, 2 runs (80 atoms): 102 to 668 s each on 16 vCPUs (AMD EPYC).", "RPBE single point of a clean slab, with the search for lower states, in the DFT code (80 atoms): 759 s on 16 vCPUs (AMD EPYC).", "RPBE states of a free atom in the DFT code (1 atoms): 9 s on 8 vCPUs (AMD EPYC).", "RPBE points that settle a minimum, and its search for lower states, in the DFT code, 3 runs (81 atoms): 648 to 828 s each on 16 vCPUs (AMD EPYC).", "RPBE points that settle a saddle, and its search for lower states, in the DFT code, 5 runs (81 atoms): 760 to 1,224 s each on 16 vCPUs (AMD EPYC)."]}